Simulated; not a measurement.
{"material": "amorphous SiO₂/largely crystalline HfO₂ with an oxide layer of 75% Sc and 25% Be", "family": "dipole layers between amorphous silica and largely crystalline hafnia", "design": {"dopant": "Be", "codopant": "Sc", "share": 75}, "added_cations_1e14_per_cm2": {"Be": 1.81, "Sc": 5.44}, "method": "Learned potentials made this structure. NEP89 quenched the two films, and PET-MAD relaxed them, and then, with every mass set to 25 u, melted the middle of the stack at 5000 K, held it at 3200 K for 4.5 ps, cooled it to 1400 K in 9 ps and then to 100 K, and relaxed it. r²SCAN at 500 eV (PAW, Γ point, dipole correction) then relaxed it for up to 12 steps, towards 0.12 eV/Å. Atoms tagged 0 stayed where the potentials put them, and those tagged 2 moved as one body. The undoped stacks' and crystalline oxides' values were calculated beforehand in the DFT code, with the same PAW files. A threshold shift is the vacuum step of a blank, which is the same stack with a layer of HfO₂, less this stack's.", "check_against_measurements": "This method missed its check: for six elements, differences between mean shifts were 0.32 V off, where 0.25 was allowed and predicting no change gives 0.44. That supports a large change's direction, and not its size. The other quantities are unchecked. No measured shift was compared for Be. Measured with Sc alone, in other stacks: −0.05 V for a whole film of its oxide, with fixed charge taken out (Adachi et al., ECS Transactions 11(4), 157, 2007).", "limits": "There is no silicon channel, gate metal or fixed charge, and the layer was put at the interface by hand. The potentials have no explicit long-range electrostatics. PET-MAD's energies favour large dipoles more than r²SCAN's do, so it probably exaggerates differences between layers. The slab's free faces can set its gap. The melt's height is fixed by an assumed volume for each oxide, which the added thickness mostly repeats.", "note": "This is one small glass. Its step scatters from glass to glass by 0.6 to 1.2 V, depending on the layer, so only the mean of many is a prediction. A state's shares are as the DFT code divides it among the atoms, and another division would give other shares.", "zero_of_the_shifts": "The blank only adds HfO₂ to HfO₂, which should shift nothing, yet its vacuum step lies 0.26 ± 0.05 V from that of the stack with no layer, for an unknown cause. So the zero of these shifts is unsure by about that much, and those from the blank were mostly more negative than the measured ones. This layer's mean shift is negative from the blank and positive from the stack with no layer, so the calculation doesn't show which way it moves a threshold.", "threshold_shift_of_all_cells_V": {"mean": -0.103, "standard_error": 0.061, "cells": 128, "mean_from_the_stack_with_no_layer": 0.162}, "r2SCAN": {"vacuum_step_hafnia_less_silica_eV": -1.53, "slab_gap_eV": 4.163, "highest_filled_state_shares": {"O": 0.95, "Si": 0.0, "Hf": 0.05, "Sc": 0.0, "Be": 0.0}, "lowest_empty_state_shares": {"O": 0.24, "Si": 0.01, "Hf": 0.13, "Sc": 0.61, "Be": 0.01}, "threshold_shift_V": 0.165, "largest_force_left_eV_per_angstrom": 0.107, "dopants": {"Be": {"effective_coordination_number": 2.9, "oxygen_bond_angstrom": 1.565, "share_of_its_oxygens_on_Si": 0.83, "share_of_its_oxygens_on_Hf": 0.0}, "Sc": {"effective_coordination_number": 4.62, "oxygen_bond_angstrom": 2.085, "share_of_its_oxygens_on_Si": 0.48, "share_of_its_oxygens_on_Hf": 0.57}}, "Si_O_Si_bridges": 39, "oxygens_on_one_Si": 18, "O_O_bonds": 0}, "structure_from_the_learned_potentials": {"cell_angstrom": [10.5, 10.5, 29.0], "elements": "O O O O O Si Si O Si Si Si Si O O O O O O Si O O O Si O Si Si O Si Si O O O O O O Si O O O O Si O O O O Si Si Si O O O Si Si Si O O O O O O O Si O O O Si O O Si Si O O Hf O O O Hf Hf O O O O Hf O O Hf O O Hf O Hf O O O Hf O O O O O Hf Hf O O O O O O O Hf O O O O O O O Hf Hf Hf Hf O O O O O Hf O O Hf Hf O O Hf Hf O O Hf Hf O Hf Hf O O Sc O O O Sc Sc Be O O O O O Be Sc O O Sc Sc O", "tags": "0001110111010010110000111011001110100011000101001010110000100111100011111221121121211121112222111222211222222112111211222111222222121121121112211111111111111111111", "positions_angstrom": [[0.65, 7.372, 8.88], [7.923, 1.244, 9.109], [8.606, 9.774, 6.096], [3.607, 4.224, 11.258], [2.964, 10.144, 10.932], [7.948, 6.603, 10.237], [7.054, 9.508, 6.538], [6.558, 6.684, 11.13], [8.15, 2.822, 9.5], [5.771, 7.714, 12.123], [3.577, 5.791, 7.471], [4.963, 5.592, 16.131], [9.646, 9.429, 8.403], [1.666, 3.479, 5.544], [8.919, 7.893, 10.384], [0.365, 2.667, 7.642], [10.458, 3.858, 12.515], [2.209, 6.403, 11.269], [6.63, 6.561, 7.274], [2.725, 1.775, 7.165], [2.504, 6.864, 6.871], [7.392, 6.573, 8.718], [3.501, 3.965, 12.865], [1.134, 1.534, 11.482], [0.322, 0.014, 14.682], [6.426, 0.661, 8.846], [5.434, 0.652, 10.147], [0.361, 2.988, 11.161], [10.016, 9.482, 6.835], [9.395, 3.806, 5.771], [1.27, 4.001, 10.287], [8.777, 5.365, 10.845], [5.234, 9.11, 11.554], [0.58, 0.2, 6.652], [4.226, 1.0, 12.616], [1.262, 1.297, 7.655], [8.175, 3.65, 8.084], [7.003, 2.709, 5.844], [6.999, 3.355, 10.497], [6.975, 0.567, 14.949], [0.353, 3.848, 6.495], [1.536, 0.612, 9.084], [5.041, 6.431, 7.562], [5.032, 3.81, 13.315], [3.737, 4.37, 6.725], [2.864, 6.734, 12.736], [5.783, 1.675, 6.154], [3.136, 2.977, 6.16], [9.565, 2.692, 10.292], [4.432, 2.27, 5.427], [6.349, 5.69, 15.31], [7.929, 3.869, 6.497], [2.484, 5.054, 10.387], [1.487, 0.173, 10.601], [6.676, 9.743, 8.111], [6.801, 7.912, 6.369], [5.627, 1.62, 7.788], [6.175, 0.134, 5.712], [6.833, 8.099, 13.262], [0.434, 5.36, 7.112], [0.163, 8.031, 6.418], [10.197, 8.508, 9.612], [0.464, 9.427, 10.716], [2.69, 5.254, 13.538], [2.685, 9.366, 16.467], [0.928, 6.899, 7.325], [2.892, 5.455, 8.902], [7.207, 5.324, 6.387], [4.498, 0.034, 11.326], [3.288, 10.314, 15.334], [4.482, 9.492, 14.643], [4.481, 6.862, 12.616], [10.472, 2.594, 17.226], [1.553, 0.111, 21.56], [10.297, 8.216, 23.57], [6.801, 6.496, 19.878], [6.861, 7.635, 18.035], [3.3, 1.528, 22.044], [7.022, 2.848, 16.132], [3.354, 1.312, 19.988], [6.801, 0.158, 23.515], [2.132, 7.82, 13.588], [10.298, 6.776, 22.047], [10.33, 1.375, 19.981], [0.11, 9.013, 15.162], [8.571, 5.219, 19.418], [5.048, 7.891, 21.757], [3.027, 9.426, 19.204], [1.576, 0.326, 19.475], [5.041, 1.496, 17.936], [5.049, 9.364, 23.145], [8.56, 5.362, 21.561], [3.299, 0.158, 23.517], [8.546, 7.888, 21.759], [6.4, 9.205, 14.792], [3.848, 1.343, 15.631], [9.781, 0.604, 13.574], [6.795, 8.217, 23.573], [5.049, 2.642, 21.753], [6.801, 5.407, 23.516], [5.05, 4.114, 23.144], [3.291, 2.749, 17.22], [0.1, 9.56, 18.948], [10.302, 5.407, 23.521], [3.3, 5.409, 23.518], [3.3, 8.218, 23.571], [8.56, 0.111, 21.561], [1.552, 5.361, 21.561], [10.302, 0.156, 23.518], [3.294, 7.807, 17.954], [10.05, 6.559, 19.893], [8.55, 2.639, 21.758], [3.614, 6.684, 19.655], [1.39, 7.321, 17.52], [7.301, 2.642, 13.407], [1.549, 7.889, 21.76], [1.993, 0.258, 14.246], [8.547, 1.798, 14.657], [3.298, 6.778, 22.046], [6.797, 6.778, 22.047], [1.55, 9.364, 23.146], [5.451, 6.027, 17.686], [6.781, 3.958, 19.195], [10.38, 1.058, 15.869], [5.054, 0.115, 21.56], [10.301, 2.967, 23.568], [8.55, 9.362, 23.146], [6.798, 2.968, 23.57], [1.552, 2.639, 21.757], [1.552, 4.113, 23.146], [8.817, 0.106, 19.435], [3.302, 2.967, 23.57], [8.207, 8.807, 18.86], [4.984, 5.184, 19.498], [6.799, 1.529, 22.045], [8.522, 6.318, 17.663], [9.549, 3.813, 18.463], [8.553, 4.113, 23.145], [4.834, 0.069, 19.404], [6.822, 0.941, 19.765], [6.885, 2.34, 18.059], [10.301, 1.526, 22.044], [5.051, 5.364, 21.559], [3.76, 3.888, 18.726], [8.393, 5.416, 15.281], [8.285, 5.174, 13.337], [4.47, 4.001, 16.032], [8.637, 1.342, 17.838], [0.86, 4.242, 14.531], [10.106, 7.708, 18.343], [9.321, 4.968, 12.225], [2.502, 2.829, 13.438], [1.581, 3.577, 16.324], [0.06, 5.958, 15.031], [9.535, 3.499, 15.429], [5.262, 8.885, 18.253], [2.796, 1.333, 13.2], [5.595, 2.431, 14.765], [3.714, 6.668, 16.097], [7.236, 8.241, 16.207], [6.793, 4.189, 12.235], [1.363, 7.526, 15.398], [1.662, 1.657, 17.944]]}, "structure_after_r2SCAN": {"cell_angstrom": [10.5, 10.5, 29.0], "elements": "O O O O O Si Si O Si Si Si Si O O O O O O Si O O O Si O Si Si O Si Si O O O O O O Si O O O O Si O O O O Si Si Si O O O Si Si Si O O O O O O O Si O O O Si O O Si Si O O Hf O O O Hf Hf O O O O Hf O O Hf O O Hf O Hf O O O Hf O O O O O Hf Hf O O O O O O O Hf O O O O O O O Hf Hf Hf Hf O O O O O Hf O O Hf Hf O O Hf Hf O O Hf Hf O Hf Hf O O Sc O O O Sc Sc Be O O O O O Be Sc O O Sc Sc O", "tags": "0001110111010010110000111011001110100011000101001010110000100111100011111221121121211121112222111222211222222112111211222111222222121121121112211111111111111111111", "positions_angstrom": [[0.65, 7.372, 8.88], [7.923, 1.244, 9.109], [8.606, 9.774, 6.096], [3.713, 4.087, 11.199], [3.008, 10.114, 10.913], [8.052, 6.525, 10.196], [7.054, 9.508, 6.538], [6.684, 6.49, 11.126], [8.203, 2.811, 9.495], [5.884, 7.587, 12.037], [3.577, 5.791, 7.471], [5.271, 5.338, 16.03], [9.646, 9.429, 8.403], [1.666, 3.479, 5.544], [8.935, 7.869, 10.373], [0.365, 2.667, 7.642], [10.629, 3.796, 12.466], [2.328, 6.264, 11.298], [6.63, 6.561, 7.274], [2.725, 1.775, 7.165], [2.504, 6.864, 6.871], [7.392, 6.573, 8.718], [3.695, 3.797, 12.799], [1.165, 1.476, 11.463], [0.57, -0.207, 14.648], [6.426, 0.661, 8.846], [5.472, 0.588, 10.154], [0.446, 2.917, 11.106], [10.016, 9.482, 6.835], [9.395, 3.806, 5.771], [1.37, 3.897, 10.213], [8.961, 5.328, 10.777], [5.24, 8.899, 11.377], [0.58, 0.2, 6.652], [4.429, 0.778, 12.646], [1.262, 1.297, 7.655], [8.175, 3.65, 8.084], [7.003, 2.709, 5.844], [7.112, 3.374, 10.538], [7.239, 0.397, 14.748], [0.353, 3.848, 6.495], [1.536, 0.612, 9.084], [5.041, 6.431, 7.562], [5.231, 3.638, 13.225], [3.737, 4.37, 6.725], [3.054, 6.569, 12.73], [5.783, 1.675, 6.154], [3.136, 2.977, 6.16], [9.633, 2.644, 10.253], [4.432, 2.27, 5.427], [6.657, 5.404, 15.219], [7.929, 3.869, 6.497], [2.577, 4.943, 10.371], [1.525, 0.135, 10.59], [6.676, 9.743, 8.111], [6.801, 7.912, 6.369], [5.627, 1.62, 7.788], [6.175, 0.134, 5.712], [7.006, 8.061, 13.08], [0.434, 5.36, 7.112], [0.163, 8.031, 6.418], [10.204, 8.505, 9.608], [0.506, 9.388, 10.709], [2.903, 5.083, 13.514], [2.994, 9.111, 16.405], [0.928, 6.899, 7.325], [2.892, 5.455, 8.902], [7.207, 5.324, 6.387], [4.569, -0.12, 11.294], [3.575, 10.06, 15.264], [4.775, 9.24, 14.578], [4.67, 6.679, 12.604], [10.83, 2.349, 17.174], [1.928, -0.224, 21.466], [10.672, 7.881, 23.476], [7.164, 6.212, 19.767], [7.219, 7.357, 17.902], [3.675, 1.193, 21.949], [7.331, 2.539, 16.071], [3.714, 0.994, 19.893], [7.176, -0.177, 23.42], [2.368, 7.687, 13.573], [10.673, 6.441, 21.952], [10.705, 1.063, 19.889], [0.377, 8.816, 15.204], [8.922, 4.942, 19.334], [5.424, 7.556, 21.662], [3.39, 9.108, 19.122], [1.942, 0.013, 19.376], [5.384, 1.168, 17.833], [5.424, 9.029, 23.051], [8.935, 5.028, 21.466], [3.674, -0.176, 23.422], [8.921, 7.554, 21.664], [6.698, 9.029, 14.712], [4.144, 1.099, 15.528], [10.033, 0.362, 13.532], [7.17, 7.882, 23.479], [5.424, 2.307, 21.659], [7.176, 5.072, 23.421], [5.425, 3.779, 23.049], [3.62, 2.475, 17.132], [0.445, 9.273, 18.839], [10.677, 5.072, 23.426], [3.675, 5.074, 23.424], [3.675, 7.884, 23.476], [8.936, -0.224, 21.466], [1.927, 5.026, 21.467], [10.677, -0.178, 23.424], [3.682, 7.478, 17.91], [10.401, 6.275, 19.799], [8.925, 2.305, 21.664], [3.973, 6.368, 19.602], [1.769, 7.044, 17.481], [7.594, 2.625, 13.394], [1.924, 7.554, 21.665], [2.248, 0.044, 14.232], [8.824, 1.651, 14.56], [3.673, 6.444, 21.951], [7.172, 6.443, 21.952], [1.925, 9.029, 23.051], [5.742, 5.778, 17.596], [7.14, 3.676, 19.092], [10.646, 0.875, 15.801], [5.429, -0.22, 21.466], [10.676, 2.632, 23.473], [8.925, 9.028, 23.051], [7.173, 2.633, 23.475], [1.927, 2.304, 21.662], [1.927, 3.778, 23.051], [9.179, -0.186, 19.341], [3.677, 2.632, 23.476], [8.556, 8.528, 18.721], [5.366, 4.881, 19.405], [7.174, 1.195, 21.95], [8.868, 6.028, 17.547], [9.922, 3.543, 18.435], [8.928, 3.778, 23.05], [5.195, -0.237, 19.31], [7.172, 0.646, 19.692], [7.21, 2.035, 17.985], [10.676, 1.191, 21.949], [5.426, 5.029, 21.465], [4.16, 3.568, 18.647], [8.756, 5.271, 15.255], [8.574, 5.183, 13.301], [4.779, 3.747, 15.946], [8.975, 1.08, 17.784], [1.128, 4.053, 14.497], [10.462, 7.423, 18.247], [9.554, 4.96, 12.159], [2.717, 2.654, 13.404], [1.906, 3.336, 16.268], [0.371, 5.779, 15.04], [9.827, 3.331, 15.385], [5.622, 8.588, 18.158], [3.066, 1.161, 13.292], [5.893, 2.255, 14.653], [4.033, 6.417, 15.987], [7.557, 7.954, 16.059], [7.008, 4.228, 12.268], [1.684, 7.353, 15.398], [2.012, 1.375, 17.854]]}, "run_times": ["melt and quench of 2 cells with the learned potential PET-MAD, 64 runs (163 atoms): 2,626 to 5,977 s each on 4 vCPUs (AMD EPYC, Intel Xeon).", "r²SCAN relaxation, 128 runs (163 atoms): 97 to 1,027 s each on 16 vCPUs (AMD EPYC, Intel Xeon).", "HSE06 single point, 4 runs (163 atoms): 608 to 987 s each on 16 vCPUs (AMD EPYC, Intel Xeon)."]}